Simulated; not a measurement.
{"formula": "YbPSe4", "space_group": "P-1", "property": "altermagnetism and spin splitting", "method": {"name": "r²SCAN+rVV10", "program": "dft", "known_error": "Its classing of a given order agreed with a second analysis for all 137 antiferromagnets in our tests, so it is as sure as the calculated order and structure."}, "notes": ["These values belong to the calculated collinear order, which may well not be the real one, and another order would have others.", "In the calculated order, spins are opposed in all of the Yb–Yb pairs at 4.37 Å and in none at 4.57 Å. The real crystal's pattern can be another.", "The values leave out spin–orbit coupling.", "The remaining notes are on the crystal's structure and ground state.", "r²SCAN binds trivalent Yb too weakly, by about 0.6 eV for each Yb atom beyond its usual error, and divalent YbCl₂ by 0.4, in our tests against measurement. It also puts Yb's filled 4f levels too high, which narrows the gap of a compound of divalent Yb or closes it.", "r²SCAN+rVV10 can give a metal moments that are too large, or that the real one lacks, and can choose the wrong order."], "caution": "The crystal's structure or ground state is in some doubt; see the notes after the results.", "values": {"is_altermagnet": false, "largest_spin_moment_within_a_sphere_μB": 0.59}, "structure": {"cell": {"a": 6.683, "b": 6.807, "c": 6.992, "alpha": 82.72, "beta": 88.1, "gamma": 83.07}, "sites": [["Yb", "2i", 0.2131, 0.2002, 0.0665], ["P", "2i", 0.2953, 0.768, 0.7956], ["Se", "2i", 0.0819, 0.0427, 0.7328], ["Se", "2i", 0.1037, 0.5345, 0.753], ["Se", "2i", 0.3888, 0.755, 0.1001], ["Se", "2i", 0.438, 0.2398, 0.3951]], "relaxed_in": "r²SCAN+rVV10", "starting_structure": "a guess, made by putting other elements into another crystal's structure, and relaxing or resizing it with learned potentials"}, "ground_state": {"method": "r²SCAN+rVV10", "program": "dft", "energy_above_hull_meV_per_atom": 14, "magnetic_order": "antiferromagnetic"}, "notes_on_the_results": {"notes": ["It isn't an altermagnet, since a translation takes one spin's atoms to the other's, which makes the two spins' bands the same at every k-point. None of the orders that were searched is one.", "The remaining notes are on the crystal's structure and ground state.", "With an open 4f shell on Yb, the crystal may really have a gap: in our tests r²SCAN left none in NaYbS₂, to which HSE06 gave 2.2 eV."]}}